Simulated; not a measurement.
{"formula": "Li2Ba2USe5", "space_group": "C2/m", "property": "refractive index and optical absorption", "method": {"name": "r²SCAN+rVV10 by independent particles, moved to HSE06's gap, without excitons, local fields, phonons or spin–orbit coupling", "program": "dft", "known_error": "We have no test on magnets, and in our tests on 54 other crystals with direct gaps over 1.2 eV, it missed the refractive index measured below the gap by 3% on average."}, "notes": ["Spin–orbit coupling, which is left out, splits a partly filled f shell, and may change the gap and this spectrum markedly.", "The onsets share the error of HSE06's gap. We have no test on such magnets, and in our tests on four magnetic dioxides of actinides HSE06 missed the measured gap by 0.3 eV on average.", "The remaining notes are on the crystal's structure and ground state.", "A partly filled 5f shell has several states in r²SCAN, and a calculation can end in one that is up to 0.1 eV per atom above the lowest, with another gap and another ranking of the magnetic orders.", "The ground state's moments on uranium are the spins alone, without the orbital moments that spin–orbit coupling brings. The real moments on uranium, and their order, may be quite different, or they may vanish.", "r²SCAN puts the filled 5f levels of uranium too high and the empty ones too low, so the real gap may be much wider than r²SCAN's.", "With spin–orbit coupling a gap in r²SCAN+rVV10 is usually too narrow, so it needn't be nearer the real one than the gap without.", "r²SCAN+rVV10 can choose the wrong magnetic order, or give one to a crystal that really has none."], "caution": "Some of these results are doubtful; see the notes after them.", "values": {"refractive_index_at_long_wavelengths": 2.29, "electronic_permittivity": 5.24, "refractive_index_at_589_nm": 2.44, "refractive_index_at_589_nm_by_polarisation": {"at 21° from a": 2.3, "at 50° from c": 2.45, "along b": 2.56}, "birefringence_at_long_wavelengths": 0.148, "birefringence_at_589_nm": 0.263, "abbe_number": null, "onset_of_direct_absorption_at_1_per_μm_eV": 2.49, "onset_above_band_gap_eV": 0.3, "onset_of_direct_absorption_at_10_per_μm_eV": 2.99, "direct_absorption_at_589_nm_per_μm": 0, "efficiency_of_an_ideal_solar_cell_0.5_μm_thick_by_direct_absorption_percent": 11.2}, "structure": {"cell": {"a": 14.147, "b": 4.334, "c": 10.089, "beta": 118.52}, "sites": [["Li", "4i", 0.4269, 0, 0.6757], ["Ba", "4i", 0.1703, 0, 0.7186], ["U", "2a", 0, 0, 0], ["Se", "2d", 0, 0.5, 0.5], ["Se", "4i", 0.1585, 0, 0.3006], ["Se", "4i", 0.3917, 0, 0.0645]], "relaxed_in": "r²SCAN+rVV10", "starting_structure": "a guess, made by putting other elements into another crystal's structure, and relaxing or resizing it with learned potentials"}, "ground_state": {"method": "r²SCAN+rVV10", "program": "dft", "energy_above_hull_meV_per_atom": 0, "magnetic_order": "antiferromagnetic"}, "notes_on_the_results": {"notes": ["Every transition is moved up by 1.47 eV, which makes the least direct gap 2.37 eV, as in HSE06. The band gap in HSE06 is 2.19 eV, and without phonons nothing is absorbed between the two.", "The transition across r²SCAN+rVV10's least direct gap is forbidden or nearly so: its Kane energy 2|p|²/m is under 0.01 eV. The first transition at that point whose mean Kane energy is 1 eV or more lies 2.86 eV higher.", "Some polarisation reaches 1 per μm at 2.48 eV, and at 3.32 eV all of them do, a spread of 0.83 eV. The first polarisation lies along b and the last at 59° from c, 90° apart.", "Up to 9 eV, the mean ε₂, smoothed by 0.1 eV, has peaks of 1.2 at 2.9 eV and 8.4 at 7.5 eV.", "The mean index rises by 0.2544 from 656 to 486 nm, for an Abbe number of 5.6, which doesn't count, since the crystal absorbs at or near those wavelengths.", "Sunlight (AM1.5G) offers 10.7 mA/cm² above the band gap of 2.19 eV, of which a film 500 nm thick on a mirror, with no reflection at its front, absorbs 6.4 by direct transitions. With only the radiative loss of a perfect absorber with that gap, a film's efficiency would be 11.2%. That is as uncertain as the absorption near the edge.", "The shift exceeds the gap that it corrects, so the strength of the absorption near the edge is uncertain. Where that absorption is strong, the index is uncertain too, even at long wavelengths. In a magnet one shift for all transitions is crude, and those within an ion's own shell, which colour many such crystals, are missing. With uranium, spin–orbit coupling could lower the edge by anything from almost nothing to about 1.2 eV, and no value from this spectrum is corrected for that. If p, d or f levels of uranium form a band edge, spin–orbit coupling mixes them, which can brighten a weak or forbidden transition, though not one that parity forbids, and can shrink the spread between polarisations. r²SCAN+rVV10 misplaces the f levels of uranium, so the transitions from or to them are unreliable."]}, "run_times": {"this_property": ["HSE06 single point with band energies, 2 runs (20 atoms, 15 k-points, bands at 8 k-points, spin-polarised): 16 to 21 min each on 16 vCPUs (Intel Xeon).", "PBEsol+U single point, 2 runs (20 atoms, 12 k-points, spin-polarised): 59 s to 2.1 min each on 4 vCPUs (Intel Xeon).", "PBEsol+U single point (20 atoms, 12 k-points, spin-polarised): 2.5 min on 16 vCPUs (Intel Xeon).", "PBEsol+U search for the lowest filling of the orbitals (20 atoms, 12 k-points, spin-polarised, light settings): 13 min on 4 vCPUs (Intel Xeon).", "r²SCAN+rVV10 single point with independent-particle optics, 2 runs (20 atoms, 80 k-points, spin-polarised): 6.2 min (1 k-point for the optics, 75 empty bands) and 1.9 h (141 empty bands, k·p interpolation between the k-points) on 16 vCPUs (Intel Xeon).", "Together these used 44 vCPU-hours."]}}